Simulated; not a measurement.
{"formula": "Rb2LiMnBr6", "space_group": "P-3m1", "property": "magnetic ordering temperature, exchange couplings and magnons", "method": {"name": "r²SCAN linear response, with a classical Monte Carlo", "program": "The DFT code and UppASD 6.0.2", "known_error": "For each of ten metals of 3d elements in our tests, it gave too high an ordering temperature, by a factor of up to two, and for SrFeO₃ by four."}, "notes": ["These values belong to the calculated collinear order, which may well not be the real one, and another order would have others.", "The spins are turned slightly, with all the electrons free to relax, and the energy is mapped on E = −Σ J e·e over pairs of unit vectors, so a positive J favours parallel spins.", "The response is on a k-mesh of 384 points, with 112 empty bands and a smearing of 0.1 eV.", "The response leaves out the U with which the crystal was relaxed.", "The model leaves out anisotropy, which can hold a collinear order against a small gain.", "The Curie–Weiss temperature is much rougher than an ordering temperature, and can have the wrong sign where couplings compete.", "A coupling's neighbours are the number of such pairs that an atom of its first site has, on average.", "The remaining notes are on the crystal's structure and ground state.", "r²SCAN+U+rVV10 can choose the wrong magnetic order, or give one to a crystal that really has none."], "caution": "Some of these results are doubtful; see the notes after them.", "structure": {"cell": {"a": 7.272, "c": 6.34}, "sites": [["Rb", "2d", "1/3", "2/3", 0.2633], ["Li", "1a", 0, 0, 0], ["Mn", "1b", 0, 0, 0.5], ["Br", "6i", 0.1662, 0.8338, 0.7379]], "relaxed_in": "r²SCAN+U+rVV10 (U = 1.7 eV on Mn)", "starting_structure": "a calculated one, made by putting other elements into a structure from the Materials Project or the Crystallography Open Database and relaxing it with the learned potential PET-OMat"}, "values": {"curie_temperature_K": null, "mean_field_temperature_K": null, "curie_weiss_temperature_K": 289, "model_keeps_the_order": false, "magnon_bandwidth_meV": null, "mean_spins_with_what_they_induce_μB": {"Mn": 3.99}, "chief_couplings": [{"pair": "Mn–Mn", "distance_Å": 6.34, "neighbours": 2, "J_meV": -0.24}, {"pair": "Mn–Mn", "distance_Å": 7.27, "neighbours": 6, "J_meV": 12.6}, {"pair": "Mn–Mn", "distance_Å": 9.65, "neighbours": 12, "J_meV": -0.02}]}, "ground_state": {"method": "r²SCAN+U+rVV10", "program": "dft", "energy_above_hull_meV_per_atom": 16, "magnetic_order": "ferromagnetic", "kind_of_order_is_decided_in_this_method": false}, "notes_on_the_results": {"notes": ["An oxide or a halide without a gap is often a false metal, whose couplings can be far from the real crystal's.", "In this calculation it is a metal.", "All of one atom's couplings add up to: Mn +74.8 meV. The model fades them out between 7 and 14 Å, and each sum is of the faded ones, though the chief couplings are given whole.", "Cooled in UppASD, the model ends in another collinear order, 0.66 meV per spin below this order. That gain is 1.7% of the cooled state's energy. In that state the Mn–Mn pairs at 6.34 Å that are parallel in this order have a mean cosine of −1.00, and the Mn–Mn pairs at 9.65 Å that are parallel in this order have a mean cosine of −1.00.", "In a classical Monte Carlo (UppASD) the cooled state orders at 166 K, against 294 K in mean field. Since that state isn't the collinear order that was calculated, neither of its temperatures is given as a value. In one direction its order has next to no stiffness, since its layers or chains are hardly coupled or since couplings cancel, and a lone layer or chain of such spins never quite orders. So the Monte Carlo's figure is only an estimate: the temperature at which the order spreads across the finite sample that was simulated, or across one of its layers. Whether and where the real crystal orders would depend on its anisotropy and on quantum fluctuations, which are left out.", "The remaining notes are on the crystal's structure and ground state.", "The magnetic order is undecided, since the lowest states are too close to rank with confidence.", "The Mn ions lie on a symmetry axis and, by a rough count from the net moment, may have their d level partly filled. Uniform strains that split it led to no clearly lower state, but no run started from a Jahn–Teller distortion that alternates from ion to ion. So r²SCAN+U+rVV10 could have missed a gap that needs such a distortion, or an order of the orbitals or charges.", "The crystal comes out as a metal with its U, which suits insulators: a U favours moments, and an order of charges or orbitals that would open a gap can be missed."]}, "run_times": {"this_property": ["r²SCAN single point (10 atoms, 80 k-points, spin-polarised, light settings): 25 s on 4 vCPUs (Intel Xeon).", "r²SCAN single point with exchange couplings (10 atoms, 384 k-points, spin-polarised): 4.1 min on 16 vCPUs (Intel Xeon).", "UppASD, classical Heisenberg Monte Carlo temperature scan with the model's ground state (1 spin and 14 couplings per cell, supercells of some thousands of spins): 31 s on 16 vCPUs (Intel Xeon).", "Together these used 75 vCPU-minutes."]}}